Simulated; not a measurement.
{"formula": "Y4Al2O9", "space_group": "P2_1/c", "property": "elastic stiffness", "method": {"name": "r²SCAN, from the stresses under strains of about 1% with the atoms relaxed, at 0 K", "program": "dft", "known_error": "In our tests of r²SCAN on semiconductors and insulators without moments, the bulk modulus was typically 6% from the measured one (167 crystals), and the shear modulus 4%, mostly too high (57)."}, "notes": ["The constants are the independent ones, in Voigt's notation, with x along a and y in the plane of a and b.", "The first three moduli are a polycrystal's, as Hill's means of Reuss's and Voigt's bounds, and they give the sound speeds and the Debye temperature. The hydrostatic bulk modulus is a single crystal's, in the limit of zero pressure. The minimum conductivity is Cahill's estimate of what vibrations alone would carry in the same solid fully disordered, at high temperature, and isn't the crystal's.", "An elastically stable crystal can still have unstable vibrations.", "The remaining notes are on the crystal's structure and ground state.", "The gap in r²SCAN is typically 20 to 30% too narrow, by our tests."], "values": {"bulk_modulus_GPa": 143, "shear_modulus_GPa": 70.1, "young_modulus_GPa": 181, "poisson_ratio": 0.29, "elastically_stable": true, "elastic_constants_GPa": {"C11": 235, "C12": 88.5, "C13": 99.1, "C22": 257, "C23": 103, "C33": 215, "C44": 69.4, "C55": 71.5, "C66": 72.9, "C15": 8.8, "C25": -3.0, "C35": 2.9, "C46": 3.6}, "density_g_per_cm3": 4.51, "hydrostatic_bulk_modulus_GPa": 143, "bulk_modulus_bounds_GPa": [143, 143], "shear_modulus_bounds_GPa": [69.7, 70.5], "universal_anisotropy_index": 0.07, "bulk_over_shear_modulus": 2.04, "young_moduli_along_x_y_z_GPa": [181, 198, 154], "linear_compressibilities_along_x_y_z_per_TPa": [2.42, 2.02, 2.56], "longitudinal_sound_speed_km_per_s": 7.24, "transverse_sound_speed_km_per_s": 3.94, "mean_sound_speed_km_per_s": 4.4, "debye_temperature_K": 549, "minimum_lattice_thermal_conductivity_W_per_m_K": 1.5}, "measured": ["Measured: density 4.497 g/cm³ (ceramic, 99.5% dense, spark plasma sintered at 1800 C, Archimedes)."], "structure": {"cell": {"a": 7.373, "b": 10.47, "c": 11.136, "beta": 108.53}, "sites": [["Y", "4e", 0.0232, 0.0956, 0.3064], ["Y", "4e", 0.1624, 0.621, 0.5845], ["Y", "4e", 0.3394, 0.1272, 0.9382], ["Y", "4e", 0.476, 0.6098, 0.2146], ["Al", "4e", 0.217, 0.1798, 0.6277], ["Al", "4e", 0.3459, 0.6777, 0.886], ["O", "4e", 0.0738, 0.2349, 0.4807], ["O", "4e", 0.0777, 0.506, 0.3932], ["O", "4e", 0.2115, 0.0171, 0.653], ["O", "4e", 0.2107, 0.7366, 0.2526], ["O", "4e", 0.2309, 0.2387, 0.2687], ["O", "4e", 0.304, 0.5185, 0.8389], ["O", "4e", 0.3628, 0.731, 0.0378], ["O", "4e", 0.4334, 0.2391, 0.6163], ["O", "4e", 0.436, 0.5074, 0.608]], "relaxed_in": "r²SCAN", "starting_structure": "a measured one from the Crystallography Open Database"}, "ground_state": {"method": "r²SCAN", "program": "dft", "energy_above_hull_meV_per_atom": 20, "magnetic_order": "none"}, "run_times": {"this_property": ["r²SCAN relaxation in a fixed cell for the elastic constants, 5 runs (60 atoms, 24 k-points): from 48 s (1 step) to 2.2 min (5 steps) on 4 vCPUs, summing to 8.6 min.", "r²SCAN relaxation in a fixed cell for the elastic constants, 4 runs (60 atoms, 24 k-points, 5 steps): 43 s to 1.7 min each on 16 vCPUs (AMD EPYC), summing to 4.4 min.", "Together these used 1.7 vCPU-hours."]}}